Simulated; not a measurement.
{"formula": "C6H12O6", "space_group": "P2_1", "property": "effective masses", "method": {"name": "r²SCAN+rVV10 without spin–orbit coupling or phonons, as the bare bands' conductivity masses, averaged over each edge's carriers at 300 K", "program": "The DFT code and BoltzTraP2 26.3.1"}, "notes": ["A carrier's mass is the harmonic mean over directions.", "The distance to the next band is the least at one k-point, among the states within 0.1 eV of the edge.", "Values are capped at 50 mₑ. A heavier mass is only rough, and the interpolation's noise can make it far too light.", "Coordinates of k are in the reciprocal axes of the conventional cell.", "The remaining notes are on the crystal's structure and ground state.", "In a crystal of molecules, the gap in r²SCAN+rVV10 was typically 35 to 45% narrower than by G₀W₀ in our tests."], "caution": "Some of these results are doubtful; see the notes after them.", "structure": {"cell": {"a": 6.148, "b": 8.94, "c": 6.737, "beta": 107.36}, "sites": [["C", "2a", 0.0468, 0, 0.2946], ["C", "2a", 0.063, 0.024, 0.0751], ["C", "2a", 0.1042, 0.8392, 0.3646], ["C", "2a", 0.3031, 0.9832, 0.071], ["C", "2a", 0.3358, 0.7882, 0.3506], ["C", "2a", 0.362, 0.8231, 0.1374], ["H", "2a", 0.0232, 0.2671, 0.7396], ["H", "2a", 0.0373, 0.1432, 0.0379], ["H", "2a", 0.1129, 0.1922, 0.4354], ["H", "2a", 0.1273, 0.523, 0.7027], ["H", "2a", 0.1617, 0.8939, 0.6631], ["H", "2a", 0.1869, 0.499, 0.1858], ["H", "2a", 0.2481, 0.7497, 0.0214], ["H", "2a", 0.3537, 0.1046, 0.8468], ["H", "2a", 0.368, 0.3484, 0.9628], ["H", "2a", 0.4235, 0.0579, 0.1801], ["H", "2a", 0.4733, 0.8446, 0.4698], ["H", "2a", 0.4873, 0.1067, 0.5481], ["O", "2a", 0.0823, 0.8156, 0.5652], ["O", "2a", 0.1083, 0.4363, 0.0667], ["O", "2a", 0.199, 0.0984, 0.436], ["O", "2a", 0.3302, 0.9979, 0.8699], ["O", "2a", 0.3511, 0.6308, 0.387], ["O", "2a", 0.4078, 0.2916, 0.8547]], "relaxed_in": "r²SCAN+rVV10", "starting_structure": "a measured one from the Crystallography Open Database"}, "values": {"electron_mass_mₑ": 2.0, "electron_masses_by_direction_mₑ": {"at 4° from c": 1.1, "at 4° from the normal to the bc plane": 2.3, "along b": 5.3}, "electron_density_of_states_mass_mₑ": 3.3, "effective_density_of_conduction_states_at_300_K_per_cm3": 1.5e+20, "conduction_bottom_at": "near k = (0, 0.33, 0.5)", "distance_to_the_next_conduction_band_eV": 0.0, "hole_mass_mₑ": 6.0, "hole_masses_by_direction_mₑ": {"at 7° from [10−1]": 3.7, "at 13° from [101]": 4.7, "along b": "over 50"}, "hole_density_of_states_mass_mₑ": 7.0, "effective_density_of_valence_states_at_300_K_per_cm3": 4.7e+20, "valence_top_at": "zone-boundary point k = (0.5, 0, −0.5)", "distance_to_the_next_valence_band_eV": 0.0}, "ground_state": {"method": "r²SCAN+rVV10", "program": "dft", "energy_above_hull_meV_per_atom": 192, "magnetic_order": "none"}, "notes_on_the_results": {"notes": ["Holes, whose edge lies at the zone-boundary point k = (0.5, 0, −0.5): 3.69 mₑ at 7° from [10−1], 4.68 at 13° from [101] and 55 along b, with a harmonic mean of 5.96. Their density-of-states mass, with all bands and valleys, is 7.04 mₑ. At the edge's own wavevector, the next band lies 0.04 eV lower. Among the states within 0.1 eV of the edge, that vertical distance falls to zero.", "The remaining notes are on the crystal's structure and ground state.", "Its volume ends 5% smaller than in the measured structure from which it began. The calculation leaves out thermal and zero-point expansion.", "Another structure of this formula, a measured one (COD 5000199) in space group P2_12_12_1, made of separate C₃H₆O₃ molecules, lies 42 meV per atom below the crystal."], "on_the_method": {"known_error": "We have no test on crystals of molecules or on bands as narrow as its holes', whose masses depend strongly on the functional, and whose real carriers often hop as small polarons."}}, "run_times": {"this_property": ["r²SCAN+rVV10 single point with band energies, 6 runs (48 atoms, 36 k-points): from 5 s (bands at 1 k-point) to 56 s (bands at 320 k-points) on 16 vCPUs, summing to 2.5 min.", "BoltzTraP2, band interpolation and Boltzmann transport (48 atoms, 6 bands, 522 irreducible k-points): 7 s on 4 vCPUs (AMD EPYC).", "Together these used 40 vCPU-minutes."]}}